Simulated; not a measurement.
{"formula": "Hf5Fe4Ru", "space_group": "P4/mmm", "property": "Bader charges", "method": {"name": "r²SCAN, with Bader's analysis of the density", "program": "our DFT code", "known_error": "In our tests on over 100 crystals, our DFT code's and VASP's mean charges of an element differed by 0.01 e in the median, and by about 0.3 e at most, in perchlorates, where our DFT code's match a calculation with all the electrons."}, "notes": ["Sites are numbered by element in the order of the structure's list, and are given only where an element's atoms differ by 0.05 e or more.", "A Bader charge is not an oxidation state: in a salt it's usually smaller, and in an alloy it also counts how the atoms share the space.", "Our own script averages the atoms' charges, and gives any maximum of the density on a bond between two like atoms of a non-metal or metalloid to those atoms.", "Electrons between the atoms, as in an electride, count as an atom's unless the density has a maximum there.", "The values leave out spin–orbit coupling.", "The remaining notes are on the crystal's structure and ground state.", "r²SCAN puts the magnetic metals Cr, Fe and Co too low in energy beside many of their compounds, so one that has been made can seem unstable, most of all where that element is among its competing phases.", "r²SCAN can give a metal moments that are too large, or that the real one lacks, and can choose the wrong order."], "structure": {"cell": {"a": 3.169, "c": 15.673}, "sites": [["Hf", "1a", 0, 0, 0], ["Hf", "2g", 0, 0, 0.1977], ["Hf", "2g", 0, 0, 0.3954], ["Fe", "2h", 0.5, 0.5, 0.0992], ["Fe", "2h", 0.5, 0.5, 0.2975], ["Ru", "1d", 0.5, 0.5, 0.5]], "relaxed_in": "r²SCAN", "starting_structure": "a calculated one from the Alexandria database"}, "values": {"mean_charges_e": {"Hf": 1.33, "Fe": -1.27, "Ru": -1.6}, "charges_of_unlike_sites_e": {"Hf1": 1.28, "Hf2": 1.28, "Hf3": 1.42}, "mean_basin_volumes_Å3": {"Hf": 13.7, "Fe": 17.1, "Ru": 20.6}}, "ground_state": {"method": "r²SCAN", "program": "our DFT code", "energy_above_hull_meV_per_atom": 52, "magnetic_order": "antiferromagnetic"}, "run_times": {"this_property": ["Our DFT code, r²SCAN single point with Bader charges (10 atoms, 576 k-points, spin-polarised): 2.8 min on 16 vCPUs (AMD EPYC)."]}}